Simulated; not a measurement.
{"formula": "Ni2InAs", "space_group": "Pbcm", "property": "plasma frequency and Fermi velocity", "method": {"name": "r²SCAN", "program": "The DFT code and BoltzTraP2 26.3.1", "known_error": "In our tests on 28 metals, its plasma frequencies missed the measured ones by 13% in the median and were mostly too high, most of all in the magnets Fe and FeSn, at 1.7 and 2.6 times the measured."}, "notes": ["BoltzTraP2 interpolated the bands from 13140 irreducible k-points. The sums over the Fermi surface are at 300 K, without spin–orbit coupling. The plasma frequency is Drude's, unscreened. All electrons are taken to have one mean free path λ, which isn't calculated. Correlations that make electrons heavier are left out."], "values": {"plasma_frequency_eV": 4.46, "rms_fermi_velocity_1e5_m_per_s": 4.48, "resistivity_times_mean_free_path_1e-16_ohm_m2": 12.6, "lowest_plasma_frequency_eV": 4.09, "highest_plasma_frequency_eV": 5.07, "resistivity_times_mean_free_path_along_best_axis_1e-16_ohm_m2": 9.79, "resistivity_times_mean_free_path_along_worst_axis_1e-16_ohm_m2": 15.4}, "structure": {"cell": {"a": 7.507, "b": 6.463, "c": 5.07}, "sites": [["Ni", "4c", 0.0933, 0.25, 0], ["Ni", "4c", 0.6687, 0.25, 0], ["In", "4d", 0.3863, 0.1007, 0.25], ["As", "4d", 0.1256, 0.5624, 0.25]], "relaxed_in": "r²SCAN", "starting_structure": "a calculated one from the Alexandria database"}, "ground_state": {"method": "r²SCAN", "program": "dft", "energy_above_hull_meV_per_atom": 18, "magnetic_order": "none"}, "notes_on_the_results": {"notes": ["The plasma frequency is 5.07 eV along b, 4.16 along c and 4.09 along a, with a root mean square of 4.46. On their own k-mesh, these sums have 0.58 states per eV and atom at the Fermi level.", "The resistivity times λ is 9.79 × 10⁻¹⁶ Ω m² along b, 14.1 along c and 15.4 along a, with a harmonic mean of 12.6.", "The remaining notes are on the crystal's structure and ground state.", "The crystal's relaxation began in space group P2_1/c with 16 atoms in the primitive cell, and ended within 0.03 Å of the higher symmetry of space group Pbcm."]}, "run_times": {"this_property": ["r²SCAN single point with band energies, 33 runs (16 atoms, 200 k-points): from 16 s (bands at 91 k-points) to 4.2 min (bands at 812 k-points) on 16 vCPUs, summing to 32 min.", "BoltzTraP2, band interpolation and Boltzmann transport, 4 runs (16 atoms, 8 bands): from 3 s (91 irreducible k-points) to 19 s (1,727 irreducible k-points) on 4 vCPUs (AMD EPYC), summing to 31 s.", "BoltzTraP2, band interpolation and Boltzmann transport, 2 runs (16 atoms, 8 bands): 83 s (4,870 irreducible k-points) and 8.6 min (13,140 irreducible k-points) on 32 vCPUs.", "Together these used 14 vCPU-hours."]}}